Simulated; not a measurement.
{"formula": "HfV2O7", "space_group": "Pa-3", "property": "point defect", "of": {"defect": "Al on Hf's site"}, "method": {"name": "DD-RSH-CAM supercell at one k-point, with the atoms held where r²SCAN left them after a search in PBEsol, and corrected for its size", "program": "VASP 6.6.1, with our DFT code for the band gap and the permittivities, and pydefect 0.10.1 for the correction", "known_error": "Four deep acceptors' levels were 0.4 to 1.2 eV deeper than measured."}, "notes": ["Only the nearest neighbours are listed, so longer bonds may be left out.", "The remaining notes are on the crystal's structure and ground state.", "In our tests on thirteen oxides of pentavalent V, the gap in r²SCAN was from 13% narrower than the measured one to 30% wider, and more often wider."], "caution": "Some of these results are doubtful; see the notes after them.", "values": {"host_band_gap_eV": 6.08, "stable_charges": [0, -1], "further_charges_may_be_stable": true, "transition_levels": [{"charges": "0/-1", "above_valence_band_eV": 2.37, "below_conduction_band_eV": 3.71}]}, "structure": {"cell": {"a": 8.874}, "sites": [["Hf", "4a", 0, 0, 0], ["V", "8c", 0.3854, 0.3854, 0.3854], ["O", "4b", 0.5, 0.5, 0.5], ["O", "24d", 0.0634, 0.7039, 0.4078]], "relaxed_in": "r²SCAN", "starting_structure": "a calculated one from the Materials Project"}, "ground_state": {"method": "r²SCAN", "program": "our DFT code", "energy_above_hull_meV_per_atom": 0, "magnetic_order": "none"}, "notes_on_the_results": {"notes": ["Charges from +3 to −1 were calculated, in a supercell of 80 atoms whose images lie 12.6 Å apart. There, at one mean-value k-point, away from Γ, VASP relaxed 17 defect structures with PBEsol, and then, with r²SCAN, the best at each charge that the defect held. A relaxation stops, often at its first step in the second functional, once it is predicted to gain under 4 meV more in the first or 8 meV in the second, and that gain is counted. One that runs out of steps may have up to 50 meV left. The size correction (after Kumagai and Oba) uses a static permittivity of 14.4.", "VASP then ran DD-RSH-CAM on six of the defect's structures and on the perfect cell, with the atoms held. Those are the states that were stable in r²SCAN or might become so, and the hybrid hasn't tested any other charge. The valence-band top is the perfect cell's highest level, moved by r²SCAN's step from its k-point to the true top, and the gap of 6.1 eV is DD-RSH-CAM's by our DFT code. These values leave out spin–orbit coupling, which hardly changes the ground state's gap. DD-RSH-CAM's share of exact exchange falls from 100% at short range to 26% at long range, which is the inverse of the crystal's electronic permittivity, and is half way between at 0.4 Å. Where a band edge is made of d levels whose shell isn't full, DD-RSH-CAM's gap can be far too wide: by 1 to 3 eV in the monoxides from MnO to NiO (Liu et al., 2020, J. Phys.: Condens. Matter 32, 015502). In our tests it is 0.7 eV too wide in TiO₂, whose shell is empty, and in LiCoO₂, whose cobalt has no moment, it is 6.5 eV where HSE06 gives 4.2.", "The study in r²SCAN has these doubts. At a charge of +2 the last hole lies on the host, is repelled by the defect, and is bound by less than the valence-band top moves from r²SCAN to HSE06, so that charge isn't counted. At a charge of +1, but for the move of the valence-band top to HSE06's, holes are bound hardly more deeply than in the perfect crystal, if at all, and may lie on the host. So that charge isn't counted. By this method a hole also traps itself in the perfect crystal, by 0.54 eV, so no more than the rest of its depth binds it to the defect. Whether a charge more positive than 0 is stable isn't known, since that turns on an energy that this method can't give. The hybrid ran only on its structures, so a level beside a charge of +1 isn't settled here either.", "A charge of +2 isn't counted, since in r²SCAN the last carrier at +2 lies on the host, and is repelled by the defect.", "As the Fermi level rises through the gap, the defect's charge seems to go from +2 to 0, then −1. (+2/0) isn't settled, and came out 1.67 eV above the valence-band top and 4.41 eV below the conduction-band bottom. It takes more than one electron at once (negative U), and there the charge +1 lies 0.80 eV higher. (0/−1) lies 2.37 eV above the valence-band top and 3.71 eV below the conduction-band bottom.", "Counting from the valence-band top, the study from r²SCAN's energies, in HSE06's gap of 4.1 eV, has (+2/+1) at 0.60 eV; (+1/0) unsettled at 0.79 eV; (0/−1) at 1.11 eV. That puts (+2/+1) 3.54 eV and (0/−1) 3.03 eV below HSE06's conduction-band bottom. That study's energy at a charge of 0 isn't plain r²SCAN's, whose self-interaction tends to spread a carrier. The trapped hole's energy is taken from its orbital, as calculated in the same structure without that carrier. Not all of that study's levels are settled.", "At a charge of −1, it has 6 O at 1.92 Å, where Hf had 6 O at 2.06 Å. At a charge of 0, with one unpaired electron and 67% of the atoms' spin on one O and one V, it has 6 O at 1.86 to 1.99 Å, where Hf had 6 O at 2.06 Å. At a charge of +2, with one unpaired electron and 85% of the atoms' spin on two O and one V, it has 6 O at 1.80 to 2.06 Å, where Hf had 6 O at 2.06 Å, and lies 0.3 Å off the site, and 2 O atoms have moved 0.7 to 0.8 Å off their sites, and two O have formed a bond of 1.47 Å.", "At a charge of +2, DD-RSH-CAM leaves a force of 5.1 eV/Å, net of any in the perfect cell, on an atom, so that state might gain up to some tenths of an eV by relaxing. With self-interaction taken out, the study in r²SCAN traps a hole 1.11 eV from the valence-band top, at a charge of 0. Methods can differ by half an eV or more on such a carrier, even on one structure.", "In r²SCAN another spin lay about as low at a charge of +1. The hybrid wasn't run with that spin, so such a charge may be more stable than it seems here."]}, "run_times": {"this_property": ["Our DFT code, r²SCAN DFPT permittivity and Born charges with their ground state (40 atoms, 3×3×3 k-mesh, further k-points of its own for the field's response): 38 s on 16 vCPUs (AMD EPYC).", "Our DFT code, RPA@r²SCAN dielectric matrix at one q-point with its ground state (40 atoms, 1 k-point, 2,915 empty bands, 100 eV screening cutoff): 3.0 min on 16 vCPUs (AMD EPYC).", "Our DFT code, DD-RSH-CAM single point (40 atoms, 3×3×3 k-mesh): 5.0 min on 16 vCPUs (AMD EPYC).", "Our DFT code, DD-RSH-CAM's screened stand-in single point with band energies (40 atoms, 3×3×3 k-mesh, bands at 1 k-point): 3.9 min on 32 vCPUs (AMD EPYC).", "Our DFT code, HSE06 single point with band energies (40 atoms, 3×3×3 k-mesh, bands at 1 k-point): 2.8 min on 32 vCPUs (AMD EPYC).", "Our DFT code, r²SCAN single point with band energies (40 atoms, 32 k-points, bands at 4 k-points): 17 s on 4 vCPUs (AMD EPYC 9R45).", "Our DFT code, r²SCAN DFPT Γ-point phonons, permittivity and Born charges with their ground state (40 atoms, 3×3×3 k-mesh, further k-points of its own for the field's response): 12 min on 4 vCPUs (Intel Xeon Platinum 8259CL).", "pydefect, finite-size charge corrections, 30 runs: 2 to 3 s each on 4 vCPUs (AMD EPYC), summing to 63 s.", "Its runs, timed or not, include those on the perfect crystal, and the semilocal search for the defect's structures."]}}